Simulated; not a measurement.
{"formula": "RhPd8Pt2", "space_group": "C2/m", "property": "magnetic ground state among collinear orders", "method": {"name": "r²SCAN", "program": "dft", "known_error": "On metals with no moment on V to Ni or in an f shell in our tests, it told rightly whether a magnet has a net moment or is an antiferromagnet in 4 of 7, gave moments to 7 of 18 that have no magnetic order, and made weak magnets' moments several times too large. Its competing phases and elements may have used any of our builds. Put on one zero, their energies agreed within 0.13 meV per atom in nine of ten, but about one magnetic run in fifty ended in another state."}, "notes": ["The moments are spins alone, and a site's is that within a sphere whose radius is about 0.4 of its atom's shortest bond.", "A label such as Pd1 counts that element's sites, in the structure's order.", "The values with spin–orbit coupling rest on a further run, with no atom moved and the spins started along c. All the others leave it out.", "The magnetic orders were compared without spin–orbit coupling, which is strong on Rh, and can change which is lowest.", "r²SCAN can give a metal moments that are too large, or that the real one lacks, and can choose the wrong order."], "caution": "Some of these results are doubtful; see the notes after them.", "structure": {"cell": {"a": 14.114, "b": 3.904, "c": 6.183, "beta": 105.11}, "sites": [["Rh", "2a", 0, 0, 0], ["Pd", "4i", 0.0899, 0, 0.4507], ["Pd", "4i", 0.1812, 0, 0.9085], ["Pd", "4i", 0.365, 0, 0.8208], ["Pd", "4i", 0.4547, 0, 0.27], ["Pt", "4i", 0.2735, 0, 0.3662]], "relaxed_in": "r²SCAN", "starting_structure": "a calculated one from the Alexandria database"}, "values": {"magnetic_order": "ferromagnetic", "kind_of_order_is_decided_in_this_method": true, "net_moment_μB_per_formula_unit": 5.66, "magnetisation_T": 0.4, "site_moments_μB": {"Rh": 1.43, "Pd1": 0.42, "Pd2": 0.41, "Pd3": 0.43, "Pd4": 0.48, "Pt": 0.49}, "spin_polarisation_at_fermi_level_percent": -49, "with_spin_orbit": {"sizes_of_spin_moments_μB": {"Rh": 1.36, "Pd": 0.38, "Pt": 0.39}, "net_spin_moment_μB_per_formula_unit": 5.0}, "without_it_on_the_same_k_points": {"sizes_of_spin_moments_μB": {"Rh": 1.42, "Pd": 0.43, "Pt": 0.48}, "net_spin_moment_μB_per_formula_unit": 5.59}, "list_of_orders": [{"order": "parallel spins", "energy_meV_per_magnetic_atom": 0}, {"order": "spins opposed in none of the Rh–Rh pairs at 3.90 Å, none at 6.18 Å and 1/4 at 7.32 Å", "energy_meV_per_magnetic_atom": 48}, {"order": "spins opposed in none of the Rh–Rh pairs at 3.90 Å, none at 6.18 Å and half at 7.32 Å", "energy_meV_per_magnetic_atom": 105}, {"order": "spins opposed in none of the Rh–Rh pairs at 3.90 Å, all at 6.18 Å and half at 7.32 Å", "energy_meV_per_magnetic_atom": 141}, {"order": "spins opposed in all of the Rh–Rh pairs at 3.90 Å, all at 6.18 Å and 1/4 at 7.32 Å (1.1 μB on Rh)", "energy_meV_per_magnetic_atom": 177}]}, "ground_state": {"method": "r²SCAN", "program": "dft", "energy_above_hull_meV_per_atom": 26}, "notes_on_the_results": {"notes": ["By their coarse meshes of k-points, the list's energies can be several meV off.", "The polarisation is averaged over about 0.1 eV, and is negative since it favours the minority spin.", "This is the lowest state found from nine collinear starts. The list's distances and energies, per Rh, are from rougher runs with fewer k-points, on the structure relaxed from parallel spins. With the two compared states relaxed and with the full k-points, the best other state of short period (spins opposed in none of the pairs at 3.90 Å, none at 6.18 Å and half at 7.32 Å) lies 112 meV per Rh higher. Most of the moment lies outside the spheres of the atoms that count as magnetic, so these energies aren't couplings between those atoms' spins. An order that turns over less often, as with two layers up and two down, or unevenly, as with one spin in four, lies closer to parallel spins, at +53 meV per Rh with the full k-points, but isn't counted as the best other state. The list leaves out further states, from +161 up."]}}